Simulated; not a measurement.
{"formula": "Ba2(BO3)Br", "space_group": "P-3m1", "property": "infrared spectrum", "method": {"name": "r²SCAN, from the harmonic vibrations at Γ and the Born charges", "program": "dft", "known_error": "In our tests of r²SCAN on 200 measured infrared and Raman lines of 41 crystals, half of the frequencies were within 1.6% and nine in ten within 7%, soft ones worst, but no intensity was compared with a measurement."}, "notes": ["By symmetry, the optical modes are 6A1g + 7Eg, seen in Raman spectra alone; 5A2u + 6Eu, seen in infrared spectra alone; and A1u + A2g, seen in neither.", "Only a few kinds of bond are examined in naming a mode's motion, so it may also stretch others.", "The lines are at their harmonic, transverse frequencies. Stability away from Γ wasn't calculated. Intensities are areas, averaged over directions and for a mole of the formula as it's written. A relative one has the largest as 100, and is null where symmetry forbids the line. Brackets give the direction of the field that is absorbed. Only the main shares of the kinetic energy are given.", "The remaining notes are on the crystal's structure and ground state.", "The gap in r²SCAN is typically 20 to 30% too narrow, by our tests."], "structure": {"cell": {"a": 5.527, "c": 11.089}, "sites": [["Ba", "2d", "1/3", "2/3", 0.0733], ["Ba", "2d", "1/3", "2/3", 0.7019], ["B", "2c", 0, 0, 0.1322], ["O", "6i", 0.1449, 0.8551, 0.8681], ["Br", "2d", "1/3", "2/3", 0.3874]], "relaxed_in": "r²SCAN", "starting_structure": "a calculated one from the Open Quantum Materials Database"}, "values": {"infrared_active_lines": 11, "strongest_line_cm-1": 1208, "its_intensity_km_per_mol": 3067, "total_intensity_km_per_mol": 4561, "highest_polar_longitudinal_frequency_cm-1": 1278, "lines": [{"frequency_cm-1": 50, "symmetry": "Eg", "relative_intensity": null, "raman_active": true, "kinetic_energy": "Ba 60%, Br 32%"}, {"frequency_cm-1": 73, "symmetry": "Eu (⊥ c)", "relative_intensity": 0, "raman_active": false, "kinetic_energy": "Ba 53%, Br 43%"}, {"frequency_cm-1": 89, "symmetry": "A1g", "relative_intensity": null, "raman_active": true, "kinetic_energy": "Ba 49%, Br 49%"}, {"frequency_cm-1": 90, "symmetry": "A2u (∥ c)", "relative_intensity": 2, "raman_active": false, "kinetic_energy": "Br 76%, Ba 24%"}, {"frequency_cm-1": 100, "symmetry": "Eg", "relative_intensity": null, "raman_active": true, "kinetic_energy": "Br 53%, Ba 34%"}, {"frequency_cm-1": 105, "symmetry": "A1g", "relative_intensity": null, "raman_active": true, "kinetic_energy": "Ba 70%, Br 30%"}, {"frequency_cm-1": 108, "symmetry": "Eu (⊥ c)", "relative_intensity": 0, "raman_active": false, "kinetic_energy": "Ba 62%, Br 37%"}, {"frequency_cm-1": 112, "symmetry": "A1g", "relative_intensity": null, "raman_active": true, "kinetic_energy": "Ba 69%, Br 21%"}, {"frequency_cm-1": 118, "symmetry": "Eg", "relative_intensity": null, "raman_active": true, "kinetic_energy": "Ba 79%"}, {"frequency_cm-1": 142, "symmetry": "A2u (∥ c)", "relative_intensity": 0, "raman_active": false, "kinetic_energy": "Ba 97%"}, {"frequency_cm-1": 151, "symmetry": "Eg", "relative_intensity": null, "raman_active": true, "kinetic_energy": "O 69%, Ba 23%"}, {"frequency_cm-1": 160, "symmetry": "Eu (⊥ c)", "relative_intensity": 22, "raman_active": false, "kinetic_energy": "O 73%, Ba 17%", "motion": "shifts BO₃ groups"}, {"frequency_cm-1": 160, "symmetry": "A2g", "relative_intensity": null, "raman_active": false, "kinetic_energy": "O 100%", "motion": "turns BO₃ groups"}, {"frequency_cm-1": 171, "symmetry": "A1u", "relative_intensity": null, "raman_active": false, "kinetic_energy": "O 100%", "motion": "turns BO₃ groups"}, {"frequency_cm-1": 225, "symmetry": "Eg", "relative_intensity": null, "raman_active": true, "kinetic_energy": "O 91%", "motion": "turns BO₃ groups"}, {"frequency_cm-1": 231, "symmetry": "A2u (∥ c)", "relative_intensity": 9, "raman_active": false, "kinetic_energy": "O 66%, B 19%", "motion": "shifts BO₃ groups"}, {"frequency_cm-1": 252, "symmetry": "Eu (⊥ c)", "relative_intensity": 9, "raman_active": false, "kinetic_energy": "O 96%", "motion": "turns BO₃ groups"}, {"frequency_cm-1": 298, "symmetry": "A1g", "relative_intensity": null, "raman_active": true, "kinetic_energy": "O 68%, B 20%", "motion": "shifts BO₃ groups"}, {"frequency_cm-1": 566, "symmetry": "Eg", "relative_intensity": null, "raman_active": true, "kinetic_energy": "O 91%", "motion": "bends BO₃ groups"}, {"frequency_cm-1": 575, "symmetry": "Eu (⊥ c)", "relative_intensity": 1, "raman_active": false, "kinetic_energy": "O 92%", "motion": "bends BO₃ groups"}, {"frequency_cm-1": 732, "symmetry": "A2u (∥ c)", "relative_intensity": 5, "raman_active": false, "kinetic_energy": "B 78%, O 22%", "motion": "bends BO₃ groups"}, {"frequency_cm-1": 768, "symmetry": "A1g", "relative_intensity": null, "raman_active": true, "kinetic_energy": "B 77%, O 23%", "motion": "bends BO₃ groups"}, {"frequency_cm-1": 911, "symmetry": "A2u (∥ c)", "relative_intensity": 0, "raman_active": false, "kinetic_energy": "O 100%", "motion": "stretches B–O symmetrically"}, {"frequency_cm-1": 915, "symmetry": "A1g", "relative_intensity": null, "raman_active": true, "kinetic_energy": "O 100%", "motion": "stretches B–O symmetrically"}, {"frequency_cm-1": 1194, "symmetry": "Eg", "relative_intensity": null, "raman_active": true, "kinetic_energy": "B 76%, O 24%", "motion": "stretches B–O antisymmetrically"}, {"frequency_cm-1": 1208, "symmetry": "Eu (⊥ c)", "relative_intensity": 100, "raman_active": false, "kinetic_energy": "B 77%, O 23%", "motion": "stretches B–O antisymmetrically"}]}, "ground_state": {"method": "r²SCAN", "program": "dft", "energy_above_hull_meV_per_atom": 0, "magnetic_order": "none"}, "notes_on_the_results": {"notes": ["The Born charges, as means over directions and each element's atoms, are 2.64 for Ba, 2.13 for B, −2.06 for O and −1.21 for Br. A line's dipole needn't follow from the mean Born charges, since their principal values run from 0.36 to 3.01 for B and from −2.90 to −1.36 for O."]}, "run_times": {"this_property": ["r²SCAN DFPT Γ-point phonons, permittivity and Born charges with their ground state (14 atoms, 36 k-points, further k-points of its own for the field's response): 22 s on 16 vCPUs (AMD EPYC)."]}}